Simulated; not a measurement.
{"formula": "Cd0.636Ge0.364Se", "space_group": "P6_3mc", "property": "random alloy", "of": {"alloy": "Cd1-xGexSe", "x": 0.364}, "method": {"name": "r²SCAN+rVV10 on a special quasirandom cell of 88 atoms, at 0 K and without the entropy of mixing; the gap is HSE06's without spin–orbit coupling, self-consistent on one k-point, plus what a dense mesh adds in the end members, and with degenerate band edges averaged", "program": "The DFT code, and icet 4.0 for the arrangement", "known_error": "In our tests on 14 alloys of tetrahedral semiconductors, the gap (with spin–orbit coupling, where that was calculated) was on average 0.2 eV narrower than the measured one (mostly at low temperature); and six alloys' interaction parameters lay on average 0.03 eV from those fitted to phase diagrams, usually above."}, "notes": ["The gap with spin–orbit coupling is HSE06's, less the 0.12 eV that the coupling takes from the end members' gaps in r²SCAN+rVV10, in proportion.", "The distances are means over each shared site's 4 nearest atoms in the structure that is given, and leave out any bond that the cell has formed since.", "The formation energy is relative to hcp Cd, diamond Ge and trigonal Se.", "Our list of phases has no other structure of this formula, so none was compared.", "Coordinates of k are in the reciprocal axes of the conventional cell."], "caution": "Some of these results are doubtful; see the notes after them.", "values": {"band_gap_eV": 1.5, "band_gap_with_spin_orbit_eV": 1.38, "gap_type": null, "bowing_at_this_x_eV": null, "end_members_gaps_in_this_structure_eV": {"CdSe": 1.58}, "mixing_energy_meV_per_atom": 21.0, "interaction_parameter_eV_per_shared_site": 0.182, "formation_energy_eV_per_atom": -0.444, "density_g_per_cm3": 5.39, "volume_Å3_per_atom": 27.27, "volume_above_vegards_law_percent": -4.1, "mean_lengths_of_the_given_structures_bonds_Å": {"Cd–Se": 2.67, "Ge–Se": 2.76}}, "structure": {"cell": {"a": 4.339, "c": 6.697}, "sites": [[{"Cd": 0.636, "Ge": 0.364}, "2b", "1/3", "2/3", 0], ["Se", "2b", "1/3", "2/3", 0.3823]], "relaxed_in": "r²SCAN+rVV10", "starting_structure": "one between the relaxed CdSe and GeSe, both begun in the structure of CdSe, which is a measured one from the Crystallography Open Database"}, "ground_state": {"method": "r²SCAN+rVV10", "program": "dft", "energy_above_hull_meV_per_atom": 106}, "notes_on_the_results": {"notes": ["The cell didn't keep the structure that is given, since its atoms moved up to 2.4 Å from their sites, so its values are those of a distorted form.", "The valence top has only 5% of its weight near k = (0.09, 0.09, 0) and the conduction bottom has only 37% of its weight at Γ, unlike an end member's, so the gap counts as neither direct nor indirect. It may be narrower in a larger cell.", "The bowing has no value, since the end members' structures differ too much. Taken as they stand, the gaps would give 3.43 eV.", "That figure is of the gap from near k = (0.09, 0.09, 0) to Γ, which is 1.81 eV in CdSe and 3.14 in GeSe.", "In the form that it relaxes to, GeSe has a gap of 1.12 eV.", "GeSe keeps this space group, but differs much from CdSe in its atoms' places or its cell's shape, and the mixing energy and Vegard's law are taken from that form.", "By a learned potential, GeSe would distort in this structure and gain 96 meV per atom. Its energy and volume leave that out, while the alloy's cell was free to distort, so the mixing energy may be too low, and the departure from Vegard's law may be the distortion's.", "Among measured and predicted phases the hull is of CdSe (P6_3mc) and GeSe (R-3m), and lies 85 meV per atom below those end members.", "Two Ge atoms in the cell lie only 2.99 Å apart, against 3.61 for the nearest two of Cd, so its values may be those of bonded pairs.", "The structure is the supercell's average, in CdSe's symmetry, and the atoms lie up to 2.36 Å from its sites. A learned potential took the relaxation's first steps, and DFT finished it.", "The GeSe on the hull lies 29 meV per atom below a measured form, which is in space group Pnma (COD 1528768)."]}, "run_times": {"this_property": ["r²SCAN+rVV10 single point, 7 runs (4 atoms): from 6 s (486 k-points) to 17 s (176 k-points) on 4 vCPUs (AMD EPYC), summing to 71 s.", "r²SCAN+rVV10 relaxation, 4 runs (4 atoms): from 6 s (108 k-points, 5 steps) to 15 s (245 k-points, 11 steps) on 4 vCPUs (AMD EPYC), summing to 39 s.", "r²SCAN+rVV10 relaxation (88 atoms, 2×2×2 k-mesh, 13 steps): 6.8 min on 16 vCPUs (AMD EPYC).", "r²SCAN+rVV10 single point with band energies, 6 runs (4 atoms): from 7 s (108 k-points, bands at 3 k-points) to 16 s (294 k-points, bands at 118 k-points) on 4 vCPUs, summing to 65 s.", "r²SCAN+rVV10 single point with band energies (88 atoms, 1 k-point, bands at 17 k-points): 3.7 min on 16 vCPUs (AMD EPYC).", "The learned potential PET-MAD, first guess at the structure, which DFT may not use (4 atoms): 11 s on 4 vCPUs (AMD EPYC).", "The learned potential PET-MAD, relaxations of the shaken end members, with the choice of their supercell (88 atoms): 2.4 min on 4 vCPUs (Intel Xeon).", "HSE06 single point with band energies, 4 runs (4 atoms, bands at 5 k-points): from 21 s to 26 s (both of those: 22 k-points) on 16 vCPUs (AMD EPYC), summing to 95 s.", "icet and the learned potential PET-MAD, search for a special quasirandom structure, and its relaxation to start DFT from (88 atoms): 2.0 min on 4 vCPUs (Intel Xeon).", "r²SCAN+rVV10+SOC single point with band energies, 2 runs (4 atoms, 22 k-points, bands at 5 k-points): 14 to 20 s each on 4 vCPUs (AMD EPYC).", "HSE06 single point with unfolded bands (88 atoms, 1 k-point, bands at 5 k-points): 79 min on 32 vCPUs (AMD EPYC).", "Together these used 46 vCPU-hours.", "Its runs, timed or not, include those on its pure end members."]}}